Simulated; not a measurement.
{"formula": "Bi12TiO20", "space_group": "I23", "property": "electronic permittivity and Born charges", "method": {"name": "HSE06 perturbation theory, with the ions held, on the structure from r²SCAN", "program": "dft", "known_error": "In our tests of HSE06 on 19 crystals without moments, the electronic permittivity was typically 2% from the measured one, and at worst 35% too low."}, "notes": ["The indices and the reflectance, at normal incidence, hold well below the gap and above the vibrations, and the polarisability is by Clausius and Mossotti's relation.", "Tensors have x along a and y in the plane of a and b, and a Born tensor is that of the atom at its site's listed position, with a row for each direction of the field. An element's sites are numbered in the structure's order.", "The structure's stability wasn't tested in HSE06.", "The values leave out spin–orbit coupling.", "The remaining notes are on the crystal's structure and ground state.", "With spin–orbit coupling a gap in r²SCAN is usually too narrow, so it needn't be nearer the real one than the gap without."], "caution": "The crystal's structure or ground state is in some doubt; see the notes after the results.", "structure": {"cell": {"a": 10.217}, "sites": [["Bi", "24f", 0.0159, 0.1769, 0.3189], ["Ti", "2a", 0, 0, 0], ["O", "8c", 0.1932, 0.1932, 0.1932], ["O", "8c", 0.3967, 0.3967, 0.3967], ["O", "24f", 0.0125, 0.3667, 0.7478]], "relaxed_in": "r²SCAN", "starting_structure": "a calculated one from the Materials Project"}, "values": {"electronic_permittivity": 5.41, "refractive_index": 2.33, "principal_refractive_indices": [2.325, 2.325, 2.325], "birefringence": 0.0, "reflectance_below_the_gap": 0.159, "electronic_polarisability_Å3_per_formula_unit": 75.7, "electronic_permittivity_tensor": [[5.41, 0, 0], [0, 5.41, 0], [0, 0, 5.41]], "born_charges_e": [{"site": "Bi", "mean": 4.29, "tensor": [[4.35, -0.09, 0], [0.02, 3.48, 0.3], [0.02, 0.65, 5.05]]}, {"site": "Ti", "mean": 3.82}, {"site": "O1", "mean": -2.84, "tensor": [[-2.84, 0.67, 0.88], [0.88, -2.84, 0.67], [0.67, 0.88, -2.84]]}, {"site": "O2", "mean": -2.82, "tensor": [[-2.82, -0.45, -0.3], [-0.3, -2.82, -0.45], [-0.45, -0.3, -2.82]]}, {"site": "O3", "mean": -2.72, "tensor": [[-3.01, -0.94, 0.19], [-0.4, -3.59, 0.14], [0.1, 0.12, -1.57]]}]}, "measured": ["The measured refractive index is 2.563, for light of 633 nm (quoted by Matusevich, thesis, 2011).", "An index that is measured with visible or near-infrared light lies above its long-wavelength limit, and the more so the nearer the light is to the gap.", "Measured: refractive index 2.5619 (γ, bcc sillenite).", "Measured: refractive index 2.55 (at 632.8 nm).", "Measured: refractive index 2.56."], "ground_state": {"method": "r²SCAN", "program": "dft", "energy_above_hull_meV_per_atom": 0, "magnetic_order": "none"}, "notes_on_the_results": {"notes": ["The field's k-mesh was a little too coarse. So the response is corrected by two thirds of the change that r²SCAN shows from that mesh to a converged one, since HSE06's electronic permittivity changed by about that share in our tests. Uncorrected, its mean is 5.31.", "The remaining notes are on the crystal's structure and ground state.", "The ground state's band edges weren't searched for again with spin–orbit coupling, so its gap with that may be too wide.", "Without spin–orbit coupling, a wide gap in r²SCAN of an oxide of Bi is typically within about 10% of the measured edge of absorption."]}, "run_times": {"this_property": ["HSE06 single point (33 atoms, 2×2×2 k-mesh): 65 s on 16 vCPUs (Intel Xeon).", "HSE06 DFPT permittivity and Born charges with their ground state (33 atoms, 2×2×2 k-mesh): 7.5 min on 16 vCPUs (AMD EPYC).", "r²SCAN DFPT permittivity and Born charges with their ground state (33 atoms, 2×2×2 k-mesh): 39 s on 16 vCPUs (AMD EPYC).", "r²SCAN DFPT permittivity and Born charges with their ground state (33 atoms, 3×3×3 k-mesh, 4×4×4 k-mesh for the field's response in a reduced basis): 75 s on one H100 GPU.", "Together these used 2.5 vCPU-hours and 75 s of an H100."]}}